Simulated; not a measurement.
{"formula": "CrB2O4", "space_group": "C2/c", "property": "band gap", "method": {"name": "HSE06, without phonons or spin–orbit coupling", "program": "dft", "known_error": "In our tests on 44 magnetic insulators of 3d metals, HSE06 missed the measured gap, mostly an edge of absorption, by 0.7 eV on average, and was usually too wide."}, "notes": ["Excitations within a partly filled d shell can absorb light far below this gap.", "Coordinates of k are in the reciprocal axes of the conventional cell.", "The remaining notes are on the crystal's structure and ground state.", "r²SCAN+U can choose the wrong magnetic order, or give one to a crystal that really has none."], "caution": "The crystal's structure or ground state is in some doubt; see the notes after the results.", "structure": {"cell": {"a": 9.402, "b": 5.83, "c": 4.415, "beta": 105.65}, "sites": [["Cr", "4e", 0, 0.1679, 0.25], ["B", "8f", 0.1914, 0.3931, 0.8858], ["O", "8f", 0.1447, 0.1614, 0.9822], ["O", "8f", 0.1461, 0.4194, 0.5503]], "relaxed_in": "r²SCAN+U (U = 1 eV on Cr)", "starting_structure": "a calculated one from the Open Quantum Materials Database"}, "values": {"band_gap_eV": 3.29, "gap_type": "indirect", "valence_top_at": "zone-boundary point k = (1, 0, 0)", "conduction_bottom_at": "zone-boundary point k = (1, 0, −0.5)", "least_direct_gap_eV": 3.36, "least_direct_gap_at": "zone-boundary point k = (1, 0, −0.5)", "sizes_of_the_largest_moments_within_atomic_spheres_μB": {"Cr": 3.16}}, "ground_state": {"method": "r²SCAN+U", "program": "dft", "energy_above_hull_meV_per_atom": 70, "band_gap_eV": 1.53, "magnetic_order": "antiferromagnetic"}, "notes_on_the_results": {"notes": ["The remaining notes are on the crystal's structure and ground state.", "The lowest calculated mixture of competing phases rests on the fitted energy of Cr, with which that metal's compounds are usually off by 0.1 eV for each of its atoms, and seldom by over 0.3. Alloys and other metal-rich compounds of Cr are left out in r²SCAN+U, and one of them might lower the mixture."]}, "run_times": {"this_property": ["HSE06 single point with band energies (14 atoms, 60 k-points, bands at 4 k-points, spin-polarised): 34 s on 16 vCPUs (AMD EPYC)."]}}